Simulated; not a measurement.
{"material": "amorphous Si₉₃O₇ at 2.329 g/cm³", "nominal_atomic_percent": {"O": 7.0, "Si": 93.0}, "how_its_cells_were_made": "Learned potentials (NEPs) cooled 6 melts of about 100 atoms (starting temperature 2000 to 2200 K) at 3.4 to 60 K/ps, at the stated density. Of several coolings of each, the amorphous one of lowest energy was annealed by the learned potential PET-MAD. The amorphous ones were 6 from NEP89. VASP, in r²SCAN+rVV10 without spin, then relaxed each glass's atoms at 0 K. Springs hindered gas molecules from forming while it was hot. The density is an input. So fast a quench leaves far more dangling bonds than a real film has, and the composition may really crystallise or unmix.", "cell": "Number 6 of 6. One cell's values scatter about the glass's.", "atoms_in_the_cell": {"O": 7, "Si": 93}, "structure": {"method": "A learned potential's quench, last relaxed in r²SCAN+rVV10 by our DFT code.", "cubic_cell_side_angstrom": 12.476, "positions_angstrom": {"O": [[5.14, 9.52, 10.23], [8.47, 0.56, 9.05], [9.64, 11.22, 10.38], [8.17, 0.64, 11.72], [7.07, 11.21, 10.64], [7.52, 9.37, 8.87], [5.78, 11.22, 8.42]], "Si": [[11.93, 5.37, 2.65], [3.56, 1.61, 1.74], [0.84, 6.77, 11.63], [11.24, 11.64, 10.51], [2.78, 0.19, 7.28], [6.4, 7.65, 1.57], [6.78, 1.14, 6.66], [9.59, 5.74, 2.62], [1.72, 5.02, 10.34], [11.49, 1.73, 1.66], [3.49, 8.85, 7.62], [8.93, 0.7, 7.44], [0.49, 4.52, 8.42], [1.1, 9.79, 5.99], [2.18, 3.34, 2.97], [6.93, 4.02, 4.71], [9.27, 12.34, 4.0], [5.56, 4.57, 11.28], [4.35, 10.85, 0.7], [3.91, 4.75, 2.26], [5.62, 2.1, 4.92], [1.41, 7.89, 7.3], [5.51, 11.63, 2.58], [2.65, 8.36, 11.51], [7.51, 10.22, 5.66], [7.82, 4.67, 6.72], [9.54, 11.32, 6.15], [0.22, 11.09, 8.77], [3.34, 7.72, 4.38], [2.02, 9.57, 3.86], [10.51, 2.43, 7.06], [11.41, 10.15, 5.31], [8.34, 12.17, 10.42], [1.61, 2.65, 5.11], [10.87, 7.85, 5.35], [10.83, 5.55, 8.28], [11.76, 10.09, 12.1], [8.36, 7.95, 8.87], [7.22, 3.04, 1.47], [3.98, 5.28, 9.62], [0.45, 0.32, 7.14], [2.24, 12.18, 0.64], [1.83, 3.31, 11.92], [4.65, 6.75, 7.82], [8.43, 8.94, 2.24], [11.58, 8.1, 10.85], [9.5, 4.99, 10.09], [3.69, 5.69, 5.93], [1.67, 0.99, 11.2], [12.26, 8.77, 8.71], [11.9, 1.62, 5.37], [10.95, 4.8, 11.93], [10.26, 1.93, 3.6], [6.38, 10.27, 9.55], [6.66, 3.09, 8.05], [9.36, 7.22, 10.87], [3.99, 3.48, 0.28], [4.23, 8.45, 0.8], [3.73, 10.84, 6.19], [8.3, 2.25, 11.97], [10.14, 4.59, 6.31], [7.21, 7.92, 5.48], [11.88, 1.36, 10.68], [10.58, 2.54, 12.18], [12.3, 2.22, 8.52], [3.52, 9.72, 9.82], [5.21, 5.36, 4.09], [11.18, 11.2, 3.24], [3.0, 6.9, 2.21], [11.94, 5.72, 5.02], [1.5, 9.93, 0.32], [3.54, 11.38, 3.91], [5.6, 7.65, 3.83], [1.37, 5.62, 6.5], [0.43, 8.98, 2.18], [0.81, 6.83, 1.5], [5.88, 11.48, 6.81], [8.68, 3.65, 3.21], [9.0, 7.51, 4.02], [7.53, 10.83, 3.39], [6.8, 5.38, 0.66], [4.45, 3.9, 7.76], [10.65, 9.66, 1.62], [10.42, 7.82, 7.67], [2.12, 0.83, 3.64], [3.6, 2.22, 6.33], [0.43, 3.53, 1.48], [7.47, 3.62, 10.22], [0.43, 12.47, 2.24], [9.07, 5.89, 0.34], [2.39, 11.87, 9.5], [5.69, 1.5, 2.64], [6.97, 6.69, 7.45]]}}, "density": {"method": "It's an input.", "g_per_cm3": 2.33}, "pressure": {"method": "The static pressure at that density, in r²SCAN+rVV10 by our DFT code.", "known_error": "It was within 1.5 GPa of VASP's in 19 films. It depends on the quench, and isn't a prediction of a deposited film's stress.", "gpa": 0.8}, "thermal_conductivity": {"method": "Calculated by the harmonic theory of Allen and Feldman, in r²SCAN+rVV10 without spin, by our plane-wave PAW DFT code. That relaxed the cell's atoms again at its volume, to 0.003 eV/Å, and found its force constants by perturbation theory, at 500 eV and the k-point (¼, ¼, ¼). They were interpolated to 4×4×4 wavevectors, with the long-ranged forces of the Born charges. A mode's diffusivity sums its couplings to the others by the heat flux, and we gave that sum's delta function a Gaussian's standard deviation of 1.1 meV, which is four spacings of the lower half of the modes. The modes have Bose–Einstein statistics, and the structure is frozen at every temperature. Anharmonicity, the long free paths of sound waves, any electrons' heat and a film's interfaces are left out.", "known_error": "It failed its check, and can read far too low. For 17 films of silicon nitride, silicon and carbon at room temperature, it gave a median 0.7 of the measured value, and 0.4 to 1.0 for eight in ten. It told them apart no better than one constant does. Hydrogenated silicon came out at a third of the measured value, and a bulk diamond-like carbon at under a tenth. Three carbon films read 0.8 to 1.5 at room temperature, and 0.4 to 0.9 at 100 K.", "at_300_k_w_per_m_k": 0.687, "along_x_y_and_z_at_300_k_w_per_m_k": [0.73, 0.654, 0.676], "by_temperature_w_per_m_k": {"100 K": 0.416, "150 K": 0.544, "200 K": 0.617, "250 K": 0.66, "300 K": 0.687, "400 K": 0.716, "500 K": 0.731, "600 K": 0.739}}, "dielectric_response": {"method": "Perturbation theory in r²SCAN+rVV10 by our DFT code, on a shifted 2×2×2 mesh, with the ions' part from the harmonic modes at Γ. One soft mode can dominate that part in a cell.", "known_error": "These weren't checked against measurements, and defect levels in a quenched cell's gap can inflate them. In 16 cells the electronic constant was a median 7% above that of a method in VASP, and the static one 11%.", "electronic_dielectric_constant": 20.0, "static_dielectric_constant": 22.2, "mean_born_charges_e": {"O": -2.7, "Si": 0.2}}, "run_times": ["r²SCAN+rVV10 relaxation, perturbation theory with a field and Allen–Feldman sums in our DFT code (100 atoms): 1,754 s on 16 vCPUs (AMD EPYC)."]}